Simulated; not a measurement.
{"formula": "KAg5S3", "space_group": "P-62c", "property": "point defect", "of": {"defect": "K vacancy", "site": ["K", "2a", 0, 0, 0]}, "method": {"name": "HSE06 supercell at one k-point, with the atoms held where r²SCAN left them after a search in PBEsol, and corrected for its size", "program": "VASP 6.6.1, with our DFT code for the band gap and the permittivities, and pydefect 0.10.1 for the correction"}, "notes": ["The remaining notes are on the crystal's structure and ground state.", "r²SCAN puts Cu's and Ag's filled d levels too high, so such a compound's gap is typically 0.6 to 1.1 eV too narrow, and can close."], "caution": "Some of these results are doubtful; see the notes after them.", "structure": {"cell": {"a": 13.358, "c": 7.929}, "sites": [["K", "2a", 0, 0, 0], ["K", "4f", "1/3", "2/3", 0.0006], ["Ag", "6g", 0.475, 0, 0], ["Ag", "6h", 0.3085, 0.0036, 0.25], ["Ag", "6h", 0.3574, 0.3579, 0.25], ["Ag", "12i", 0.1541, 0.8208, 0.0004], ["S", "6h", 0.0895, 0.8728, 0.25], ["S", "6h", 0.1167, 0.5397, 0.25], ["S", "6h", 0.449, 0.2239, 0.25]], "relaxed_in": "r²SCAN", "starting_structure": "a measured one from the Crystallography Open Database"}, "values": {"host_band_gap_eV": 1.21, "stable_charges": [0, -1], "transition_levels": [{"charges": "0/-1", "above_valence_band_eV": null, "below_conduction_band_eV": null}]}, "ground_state": {"method": "r²SCAN", "program": "our DFT code", "energy_above_hull_meV_per_atom": 0, "magnetic_order": "none"}, "notes_on_the_results": {"notes": ["Charges from +1 to −1 were calculated, in a supercell of 108 atoms whose images lie 13.4 Å apart. There, at one mean-value k-point, away from Γ, VASP relaxed six defect structures with PBEsol, and then, with r²SCAN, the best at each charge that the defect held. A relaxation stops, often at its first step in the second functional, once it is predicted to gain under 4 meV more in the first or 8 meV in the second, and that gain is counted. One that runs out of steps may have up to 50 meV left. The size correction (after Kumagai and Oba) uses a static permittivity of 8.8 to 10.4 by axis. Of two sites it is on the one that is lowest at a charge of −1, by 0.01 eV in PBEsol. Its other charges were started only there, and on another site its levels may differ.", "VASP then ran HSE06 on two of the defect's structures and on the perfect cell, with the atoms held. Those are the states that were stable in r²SCAN or might become so, and the hybrid hasn't tested any other charge. The valence-band top is the perfect cell's highest level, moved by r²SCAN's step from its k-point to the true top, and the gap of 1.2 eV is HSE06's by our DFT code.", "A carrier is widely spread in the hybrid. In so small a cell its exchange with itself and the size correction then make its level too deep, so that isn't settled. In our tests such acceptors came out 0.15 to 0.35 eV deeper than measured.", "As the Fermi level rises through the gap, the defect's charge goes from 0 to −1. (0/−1) isn't settled, and came out 0.15 eV above the valence-band top and 1.05 eV below the conduction-band bottom. No positive state was found to be stable in the gap.", "Counting from the valence-band top, the study from r²SCAN's energies, in the same gap, has (0/−1) shallow, about 0.14 eV from the valence-band top by a hydrogen-like model.", "At a charge of −1, its 6 nearest S (at first 3.21 Å away) move by under 0.05 Å on average, and its 6 nearest Ag (at first 3.86 Å away) move about 0.05 Å inwards. At a charge of 0, with one unpaired electron, its 6 nearest S (at first 3.21 Å away) move about 0.05 Å outwards, and its 6 nearest Ag (at first 3.86 Å away) move about 0.05 Å inwards.", "At a charge of 0 a carrier has a wide orbital, which in so small a cell gains up to 0.05 eV too much by exchange with itself, so it may be bound that much less."], "on_the_method": {"known_error": "This sort of defect wasn't checked systematically, but donors' levels deeper than 0.1 eV were 0.3 eV from measured ones on average, and anion vacancies' 0.5 eV."}}, "run_times": {"this_property": ["Our DFT code, r²SCAN single point (54 atoms, 12 k-points): 67 s on 4 vCPUs (Intel Xeon).", "Our DFT code, HSE06 single point, 2 runs (54 atoms, 12 k-points): 7.3 to 8.2 min each on 32 vCPUs (Intel Xeon).", "Our DFT code, r²SCAN single point with band energies (54 atoms, 36 k-points, bands at 4 k-points): 53 s on 16 vCPUs (Intel Xeon).", "Our DFT code, r²SCAN DFPT Γ-point phonons, permittivity and Born charges with their ground state (54 atoms, 36 k-points, 96-point k-mesh for the density and further k-points of its own for the field's response): 31 min on 16 vCPUs (Intel Xeon).", "pydefect, finite-size charge corrections, 6 runs: 2 to 4 s each on 4 vCPUs (AMD EPYC), summing to 18 s.", "Its runs, timed or not, include those on the perfect crystal, and the semilocal search for the defect's structures."]}}